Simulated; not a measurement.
{"formula": "ZnGa4Al4", "space_group": "I4/mmm", "property": "orbital make-up of the electronic states", "method": {"name": "r²SCAN, with Löwdin's projections of the states", "program": "our DFT code", "known_error": "In our tests on 61 crystals, our DFT code and VASP agreed within 0.05 eV on a centre and 1 point on a share nine times in ten, but another choice of orbitals often changes a share by 10 to 60% of itself, and typically moves a centre by 0.1 eV, or by 0.3 for an early metal's d and 0.7 for a metal's p."}, "notes": ["Our DFT code projects the states on free atoms' orbitals, made orthogonal by Löwdin's method, and our own script averages over energy, so counts and shares are approximate.", "A shell's centre is the mean energy of the middle 80% of its filled states, over all its element's atoms, and its marks are the means around their 10% and 90% points. Its count includes its share of the bonds, so a formally empty shell has one too.", "In our tests against measurement (in arXiv:1505.05245 and arXiv:2007.11150), r²SCAN put the d states of Zn and Cd 1.6 to 3.2 eV too high.", "Energies are from the Fermi level, and states are counted down to −17 eV. A shell may have gaps between its marks, so its centre is a mean and needn't be a level. Weight in a distant band can pull a mark far out, and the centre too.", "Densities of states are of both spins, and are converged to about 5%, except beside narrow peaks and in dips. Those at the Fermi level are averaged over about 0.1 eV, so beside a steep edge they take in its tail.", "The rest of the states lies in shells that aren't named, such as most elements' outer s, or in no orbital, as between the atoms. Most metals' empty p shells aren't projected on, so their neighbours' counts and shares take in part of that weight."], "structure": {"cell": {"a": 8.635, "c": 3.973}, "sites": [["Zn", "2a", 0, 0, 0], ["Ga", "8i", 0.3248, 0, 0], ["Al", "8h", 0.3351, 0.3351, 0]], "relaxed_in": "r²SCAN", "starting_structure": "a calculated one from the Alexandria database"}, "values": {"filled_shells": {"Zn 3d": {"electrons_per_atom": 9.9, "centre_eV": -7.95, "lower_mark_eV": -8.2, "upper_mark_eV": -7.5}, "Ga 4s": {"electrons_per_atom": 1.2, "centre_eV": -5.54, "lower_mark_eV": -10.4, "upper_mark_eV": -0.9}, "Ga 4p": {"electrons_per_atom": 2.0, "centre_eV": -4.51, "lower_mark_eV": -9.4, "upper_mark_eV": -0.9}, "Al 3p": {"electrons_per_atom": 2.1, "centre_eV": -4.71, "lower_mark_eV": -9.5, "upper_mark_eV": -0.9}}, "states_at_the_fermi_level_per_eV_per_atom": 0.37, "mean_states_per_eV_per_atom_in_ranges_from_the_fermi_level": {"−1.5 to 0 eV": 0.34, "−0.3 to 0 eV": 0.35, "0 to 0.3 eV": 0.37, "0 to 1.5 eV": 0.37}, "shares_at_the_fermi_level_percent": {"Ga 4p": 32, "Al 3p": 29, "Ga 4s": 16, "the rest": 23}, "states_at_the_fermi_level_per_eV_per_atom_of_its_element": {"Zn 3d": 0.016, "Ga 4s": 0.13, "Ga 4p": 0.26, "Al 3p": 0.24}}, "ground_state": {"method": "r²SCAN", "program": "our DFT code", "energy_above_hull_meV_per_atom": 96, "magnetic_order": "none"}, "notes_on_the_results": {"notes": ["Within 1.5 eV of the Fermi level the density of states, per eV and atom and averaged over about 0.1 eV, is highest (0.40) at +0.60 eV. Within 1.5 eV of the Fermi level it is lowest (0.32) at −0.50 eV."]}, "run_times": {"this_property": ["Our DFT code, r²SCAN single point with density of states (9 atoms, 10×10×10 k-mesh, 18×18×18 k-mesh for the density of states): 25 s on 16 vCPUs (Intel Xeon)."]}}